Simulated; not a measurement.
{"formula": "LaMoO4", "space_group": "I4_1/a", "property": "infrared spectrum", "method": {"name": "r²SCAN+U (U = 2.7 eV on Mo), from the harmonic vibrations at Γ and the Born charges, with those charges from Berry phases, and with the electronic permittivity in HSE06", "program": "dft", "known_error": "In our tests of r²SCAN on 200 measured infrared and Raman lines of 41 crystals, half of the frequencies were within 1.6% and nine in ten within 7%, soft ones worst, but no intensity was compared with a measurement; none of those tests was on a magnet."}, "notes": ["In our tests HSE06's electronic permittivity was 5% below the measured one in MnO, and 7 to 25% below PBEsol+U's in four oxides.", "By symmetry, the optical modes are 3Ag + 5Bg + 5Eg, seen in Raman spectra alone; 4Au + 4Eu, seen in infrared spectra alone; and 3Bu, seen in neither.", "Only a few kinds of bond are examined in naming a mode's motion, so it may also stretch others.", "The lines are at their harmonic, transverse frequencies. Stability away from Γ wasn't calculated. Intensities are areas, averaged over directions and for a mole of the formula as it's written. A relative one has the largest as 100, and is null where symmetry forbids the line. Brackets give the direction of the field that is absorbed. Only the main shares of the kinetic energy are given.", "The remaining notes are on the crystal's structure and ground state.", "The gap in r²SCAN+U may be too narrow, but a U on Mo or W can also open a gap in a crystal that is really a metal.", "r²SCAN+U can choose the wrong magnetic order, or give one to a crystal that really has none.", "A U can give moments to a compound with one d electron that really has none, as it does the metal SrVO₃, and VO₂, whose ions really pair."], "caution": "The crystal's structure or ground state is in some doubt; see the notes after the results.", "structure": {"origin_choice": 2, "cell": {"a": 5.411, "c": 11.665}, "sites": [["La", "4a", 0, 0.25, 0.125], ["Mo", "4b", 0, 0.25, 0.625], ["O", "16f", 0.1552, 0.0019, 0.2963]], "relaxed_in": "r²SCAN+U (U = 2.7 eV on Mo)", "starting_structure": "a calculated one from the Alexandria database"}, "values": {"infrared_active_lines": 8, "strongest_line_cm-1": 661, "its_intensity_km_per_mol": 3320, "total_intensity_km_per_mol": 6692, "highest_polar_longitudinal_frequency_cm-1": 830, "lines": [{"frequency_cm-1": 73, "symmetry": "Bg", "relative_intensity": null, "raman_active": true, "kinetic_energy": "Mo 67%, La 17%, O 17%", "motion": "shifts MoO₄ groups"}, {"frequency_cm-1": 94, "symmetry": "Au (∥ c)", "relative_intensity": 5, "raman_active": false, "kinetic_energy": "Mo 47%, O 44%", "motion": "bends MoO₄ groups"}, {"frequency_cm-1": 114, "symmetry": "Eg", "relative_intensity": null, "raman_active": true, "kinetic_energy": "La 61%, Mo 25%"}, {"frequency_cm-1": 140, "symmetry": "Eu (⊥ c)", "relative_intensity": 13, "raman_active": false, "kinetic_energy": "O 84%, La 16%"}, {"frequency_cm-1": 147, "symmetry": "Eg", "relative_intensity": null, "raman_active": true, "kinetic_energy": "La 35%, O 33%, Mo 32%"}, {"frequency_cm-1": 164, "symmetry": "Au (∥ c)", "relative_intensity": 15, "raman_active": false, "kinetic_energy": "O 49%, La 43%"}, {"frequency_cm-1": 165, "symmetry": "Bg", "relative_intensity": null, "raman_active": true, "kinetic_energy": "La 82%"}, {"frequency_cm-1": 183, "symmetry": "Ag", "relative_intensity": null, "raman_active": true, "kinetic_energy": "O 100%", "motion": "turns MoO₄ groups"}, {"frequency_cm-1": 186, "symmetry": "Eu (⊥ c)", "relative_intensity": 8, "raman_active": false, "kinetic_energy": "Mo 38%, La 37%, O 26%"}, {"frequency_cm-1": 250, "symmetry": "Bu", "relative_intensity": null, "raman_active": false, "kinetic_energy": "O 100%", "motion": "turns MoO₄ groups"}, {"frequency_cm-1": 274, "symmetry": "Eg", "relative_intensity": null, "raman_active": true, "kinetic_energy": "O 78%, Mo 19%", "motion": "turns MoO₄ groups"}, {"frequency_cm-1": 293, "symmetry": "Bg", "relative_intensity": null, "raman_active": true, "kinetic_energy": "O 93%", "motion": "bends MoO₄ groups"}, {"frequency_cm-1": 296, "symmetry": "Ag", "relative_intensity": null, "raman_active": true, "kinetic_energy": "O 100%", "motion": "bends MoO₄ groups"}, {"frequency_cm-1": 310, "symmetry": "Eu (⊥ c)", "relative_intensity": 16, "raman_active": false, "kinetic_energy": "O 93%", "motion": "stretches La–O"}, {"frequency_cm-1": 357, "symmetry": "Eg", "relative_intensity": null, "raman_active": true, "kinetic_energy": "O 95%", "motion": "bends MoO₄ groups"}, {"frequency_cm-1": 374, "symmetry": "Au (∥ c)", "relative_intensity": 10, "raman_active": false, "kinetic_energy": "O 95%", "motion": "bends MoO₄ groups"}, {"frequency_cm-1": 377, "symmetry": "Bg", "relative_intensity": null, "raman_active": true, "kinetic_energy": "O 97%", "motion": "bends MoO₄ groups"}, {"frequency_cm-1": 459, "symmetry": "Bu", "relative_intensity": null, "raman_active": false, "kinetic_energy": "O 100%", "motion": "bends MoO₄ groups"}, {"frequency_cm-1": 599, "symmetry": "Au (∥ c)", "relative_intensity": 34, "raman_active": false, "kinetic_energy": "O 91%", "motion": "stretches Mo–O antisymmetrically"}, {"frequency_cm-1": 655, "symmetry": "Bg", "relative_intensity": null, "raman_active": true, "kinetic_energy": "O 84%, Mo 15%", "motion": "stretches Mo–O antisymmetrically"}, {"frequency_cm-1": 661, "symmetry": "Eu (⊥ c)", "relative_intensity": 100, "raman_active": false, "kinetic_energy": "O 77%, Mo 23%", "motion": "stretches Mo–O antisymmetrically"}, {"frequency_cm-1": 671, "symmetry": "Eg", "relative_intensity": null, "raman_active": true, "kinetic_energy": "O 81%, Mo 19%", "motion": "stretches Mo–O antisymmetrically"}, {"frequency_cm-1": 790, "symmetry": "Bu", "relative_intensity": null, "raman_active": false, "kinetic_energy": "O 100%", "motion": "stretches Mo–O symmetrically"}, {"frequency_cm-1": 814, "symmetry": "Ag", "relative_intensity": null, "raman_active": true, "kinetic_energy": "O 100%", "motion": "stretches Mo–O symmetrically"}]}, "ground_state": {"method": "r²SCAN+U", "program": "dft", "energy_above_hull_meV_per_atom": 24, "magnetic_order": "ferromagnetic", "kind_of_order_is_decided_in_this_method": false}, "notes_on_the_results": {"notes": ["The Born charges, as means over directions and each element's atoms, are 4.70 for La, 5.02 for Mo and −2.43 for O. A line's dipole needn't follow from the mean Born charges, since their principal values run from −4.15 to −1.25 for O.", "The remaining notes are on the crystal's structure and ground state.", "Another structure of this formula, one from Alexandria in space group C2/c, lies 14 meV per atom below the crystal.", "The magnetic order is undecided, since the lowest states are too close to rank with confidence.", "The gap depends on the order: in r²SCAN+U and on the same k-points, another state, with opposed spins and no net moment, has a gap that is 0.09 eV wider."]}, "run_times": {"this_property": ["r²SCAN+U finite-difference Γ-point phonons with their ground state (12 atoms, 128 k-points, spin-polarised): 1.9 min on 16 vCPUs (AMD EPYC).", "r²SCAN+U single point with Berry-phase polarisation, 11 runs (12 atoms, 7×7×7 k-mesh, spin-polarised): 10 to 50 s each on 16 vCPUs (AMD EPYC), summing to 6.2 min.", "HSE06 single point (12 atoms, 4×4×4 k-mesh, spin-polarised): 88 s on 16 vCPUs (AMD EPYC).", "HSE06 DFPT permittivity and Born charges with their ground state (12 atoms, 4×4×4 k-mesh, further k-points of its own for the field's response, spin-polarised): 2.7 min on 32 vCPUs (AMD EPYC).", "Together these used 4.0 vCPU-hours."]}}